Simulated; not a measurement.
{"formula": "CdAl4S7", "space_group": "Pmn2_1", "property": "orbital make-up of the electronic states", "method": {"name": "r²SCAN+rVV10, with Löwdin's projections of the states", "program": "our DFT code", "known_error": "In our tests on 61 crystals, our DFT code and VASP agreed within 0.05 eV on a centre and 1 point on a share nine times in ten, but another choice of orbitals often changes a share by 10 to 60% of itself, and typically moves a centre by 0.1 eV, or by 0.3 for an early metal's d and 0.7 for a metal's p."}, "notes": ["Our DFT code projects the states on free atoms' orbitals, made orthogonal by Löwdin's method, and our own script averages over energy, so counts and shares are approximate.", "A shell's centre is the mean energy of the middle 80% of its filled states, over all its element's atoms, and its marks are the means around their 10% and 90% points. Its count includes its share of the bonds, so a formally empty shell has one too.", "In our tests against measurement (in arXiv:1505.05245 and arXiv:2007.11150), r²SCAN put the d states of Zn and Cd 1.6 to 3.2 eV too high.", "Energies are from the valence-band top, and states are counted down to −17 eV. A shell may have gaps between its marks, so its centre is a mean and needn't be a level. Weight in a distant band can pull a mark far out, and the centre too.", "The shares of the highest filled and the lowest empty state are means over any states that are degenerate with them. Those within 0.3 eV can differ, since a flatter band nearby can outweigh that state.", "The remaining notes are on the crystal's structure and ground state.", "The gap in r²SCAN+rVV10 is typically 20 to 30% too narrow, by our tests."], "caution": "Some of these results are doubtful; see the notes after them.", "values": {"filled_shells": {"Cd 4d": {"electrons_per_atom": 10.0, "centre_eV": -7.98, "lower_mark_eV": -8.1, "upper_mark_eV": -7.7}, "Al 3p": {"electrons_per_atom": 1.6, "centre_eV": null, "lower_mark_eV": null, "upper_mark_eV": -1.5}, "S 3p": {"electrons_per_atom": 4.8, "centre_eV": -2.15, "lower_mark_eV": -4.8, "upper_mark_eV": -0.4}}, "shares_within_0.3_eV_of_the_valence_band_top_percent": {"S 3p": 93, "Al 3p": 3, "the rest": 3}, "shares_within_0.3_eV_of_the_conduction_band_bottom_percent": {"S 3p": 21, "Al 3p": 4, "the rest": 75}, "shares_of_the_highest_filled_state_percent": {"S 3p": 95, "Al 3p": 2, "the rest": 3}, "shares_of_the_lowest_empty_state_percent": {"S 3p": 18, "Al 3p": 1, "the rest": 80}}, "structure": {"cell": {"a": 15.291, "b": 6.458, "c": 6.088}, "sites": [["Cd", "2a", 0, 0.1551, 0], ["Al", "4b", 0.125, 0.6701, 0.0885], ["Al", "4b", 0.2429, 0.8281, 0.5597], ["S", "2a", 0, 0.7832, 0.9252], ["S", "4b", 0.119, 0.6999, 0.4455], ["S", "4b", 0.1371, 0.3465, 0.9447], ["S", "4b", 0.2426, 0.8386, 0.9378]], "relaxed_in": "r²SCAN+rVV10", "starting_structure": "a calculated one from the Alexandria database"}, "ground_state": {"method": "r²SCAN+rVV10", "program": "our DFT code", "energy_above_hull_meV_per_atom": 89, "magnetic_order": "none"}, "notes_on_the_results": {"notes": ["Part of Al 3p lies far down, among the s bands, which pull its lower mark down to −12.6 eV, and can pull its centre too, which comes out at −6.02 eV, so neither is given as a value.", "The rest of the states lies in shells that aren't named, such as most elements' outer s, or in no orbital, as between the atoms. At the conduction-band bottom it is so large that the named shells are a poor description. Most metals' empty p shells aren't projected on, so their neighbours' counts and shares take in part of that weight."]}, "run_times": {"this_property": ["Our DFT code, r²SCAN+rVV10 single point with density of states (24 atoms, 48 k-points, 324-point k-mesh for the density of states): 1.9 min on 16 vCPUs (Intel Xeon)."]}}